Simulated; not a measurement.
{"formula": "Ca3Ni8Zn", "space_group": "R3m", "property": "orbital make-up of the electronic states", "method": {"name": "r²SCAN, with Löwdin's projections of the states", "program": "our DFT code", "known_error": "In our tests on 61 crystals, our DFT code and VASP agreed within 0.05 eV on a centre and 1 point on a share nine times in ten, but another choice of orbitals often changes a share by 10 to 60% of itself, and typically moves a centre by 0.1 eV, or by 0.3 for an early metal's d and 0.7 for a metal's p."}, "notes": ["Our DFT code projects the states on free atoms' orbitals, made orthogonal by Löwdin's method, and our own script averages over energy, so counts and shares are approximate.", "A shell's centre is the mean energy of the middle 80% of its filled states, over all its element's atoms, and its marks are the means around their 10% and 90% points. Its count includes its share of the bonds, so a formally empty shell has one too.", "In our tests against measurement (in arXiv:1505.05245 and arXiv:2007.11150), r²SCAN put the d states of Zn and Cd 1.6 to 3.2 eV too high.", "Energies are from the Fermi level, and states are counted down to −12 eV, or −17 for Zn 3d. A shell may have gaps between its marks, so its centre is a mean and needn't be a level. Weight in a distant band can pull a mark far out, and the centre too.", "Densities of states are of both spins, and are converged to about 5%, except beside narrow peaks and in dips. Those at the Fermi level are averaged over about 0.1 eV, so beside a steep edge they take in its tail.", "The rest of the states lies in shells that aren't named, such as most elements' outer s, or in no orbital, as between the atoms. Most metals' empty p shells aren't projected on, so their neighbours' counts and shares take in part of that weight.", "The empty d shell of Ca is projected on for the shares, and not for the counts.", "The d shell of Ca is wide enough to take in part of the neighbours' states, so its weight at the Fermi level can be too high."], "caution": "The crystal's structure or ground state is in some doubt; see the notes after the results.", "structure": {"cell": {"a": 4.932, "c": 24.246}, "sites": [["Ca", "3a", 0, 0, 0], ["Ca", "3a", 0, 0, 0.1278], ["Ca", "3a", 0, 0, 0.5082], ["Ni", "3a", 0, 0, 0.3149], ["Ni", "3a", 0, 0, 0.8157], ["Ni", "9b", 0.1656, 0.8344, 0.9017], ["Ni", "9b", 0.1699, 0.8301, 0.396], ["Zn", "3a", 0, 0, 0.6302]], "relaxed_in": "r²SCAN", "starting_structure": "a calculated one from the Alexandria database"}, "values": {"filled_shells": {"Ni 3d": {"electrons_per_atom": 9.0, "centre_eV": -1.69, "lower_mark_eV": -3.0, "upper_mark_eV": -0.5}, "Zn 3d": {"electrons_per_atom": 10.0, "centre_eV": -7.19, "lower_mark_eV": -7.2, "upper_mark_eV": -7.1}}, "states_at_the_fermi_level_per_eV_per_atom": 0.69, "mean_states_per_eV_per_atom_in_ranges_from_the_fermi_level": {"−1.5 to 0 eV": 1.92, "−0.3 to 0 eV": 0.95, "0 to 0.3 eV": 0.56, "0 to 1.5 eV": 0.48}, "shares_at_the_fermi_level_percent": {"Ni 3d": 77, "Ca 3d": 7, "the rest": 16}, "states_at_the_fermi_level_per_eV_per_atom_of_its_element": {"Ca 3d": 0.2, "Ni 3d": 0.79, "Zn 3d": 0.004}}, "ground_state": {"method": "r²SCAN", "program": "our DFT code", "energy_above_hull_meV_per_atom": 45, "magnetic_order": "ferromagnetic", "kind_of_order_is_decided_in_this_method": false}, "notes_on_the_results": {"notes": ["Within 1.5 eV of the Fermi level the density of states, per eV and atom and averaged over about 0.1 eV, is highest (3.02) at −1.00 eV. Within 1.5 eV of the Fermi level it is lowest (0.38) at +0.70 eV.", "The remaining notes are on the crystal's structure and ground state.", "The magnetic order is undecided, since the lowest states are too close to rank with confidence. DFT often gives a metal weak moments that the real one lacks, so this one's may not be real."]}, "run_times": {"this_property": ["Our DFT code, r²SCAN single point with density of states, 2 runs (12 atoms, 9×9×9 k-mesh, 16×16×16 k-mesh for the density of states, spin-polarised): 3.0 to 3.4 min each on 16 vCPUs (AMD EPYC).", "Of these, the runs added for the analysis of the shells (methods run: r²SCAN) used 49 vCPU-minutes.", "Of these, the runs added for the analysis of the Fermi level (methods run: r²SCAN) used 54 vCPU-minutes.", "A calculation may also rest on runs that weren't added for it."]}}